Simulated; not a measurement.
{"formula": "Cu2ZnSiSe2S2", "space_group": "C2", "property": "point defect", "of": {"defect": "Si vacancy"}, "method": {"name": "r²SCAN supercell at one k-point, searched from several starting structures in PBEsol, corrected for its size, and set against HSE06's band edges", "program": "VASP 6.6.1, with our DFT code for the band edges and the permittivity, and pydefect 0.10.1 for the correction"}, "notes": ["Charges from +2 to −4 were calculated, in a supercell of 48 atoms whose images lie 10.1 Å apart. There, at one mean-value k-point, away from Γ, VASP relaxed 44 defect structures with PBEsol, and then, with r²SCAN, the best at each charge that the defect held. A relaxation stops, often at its first step in the second functional, once it is predicted to gain under 4 meV more in the first or 8 meV in the second, and that gain is counted. One that runs out of steps may have up to 50 meV left. The size correction (after Kumagai and Oba) uses a static permittivity of 9.2 to 10.2 by axis.", "At a charge of −2 or above, the vacancy's holes can bond the anions around it in many ways. So further starting structures brought those anions together, or moved one towards the empty site. The most promising new structures, if any, were also relaxed in r²SCAN, and count where it finds them clearly lower. A still lower one isn't ruled out.", "The remaining notes are on the crystal's structure and ground state.", "r²SCAN puts Cu's and Ag's filled d levels too high, so such a compound's gap is typically 0.6 to 1.1 eV too narrow, and can close."], "caution": "Some of these results are doubtful; see the notes after them.", "values": {"host_band_gap_eV": 2.06, "stable_charges": null, "transition_levels": [{"charges": "+2/+1", "above_valence_band_eV": null, "below_conduction_band_eV": null}, {"charges": "+1/-1", "above_valence_band_eV": null, "below_conduction_band_eV": null}, {"charges": "-1/-2", "above_valence_band_eV": null, "below_conduction_band_eV": null}, {"charges": "-2/-3", "above_valence_band_eV": null, "below_conduction_band_eV": null}], "formation_energy_with_fermi_level_at_valence_band_top_eV": {"+2": null, "+1": 3.51, "-1": null, "-2": null, "-3": null, "-4": null}, "formation_energy_with_fermi_level_in_mid_gap_eV": null, "growth_for_these_energies": {"favours_the_defect": "most", "chemical_potentials_from_elements_at_0_K_eV": {"Si": -0.33}, "in_equilibrium_with": ["the phases into which the crystal would decompose, in its place", "solid Cu₄Si from our own calculations", "solid Cu₃SiSe₄ from OQMD", "solid SiSe₂ (structure by analogy)"]}, "unpaired_electrons": {"+2": 0, "+1": 1, "-1": null, "-2": null, "-3": null}}, "structure": {"cell": {"a": 12.006, "b": 5.363, "c": 5.373, "beta": 116.04}, "sites": [["Cu", "4c", 0.2502, 0, 0.2811], ["Zn", "2a", 0, 0.4911, 0], ["Si", "2b", 0, 0.0148, 0.5], ["Se", "4c", 0.1277, 0.7682, 0.8631], ["S", "4c", 0.1204, 0.2381, 0.3859]], "relaxed_in": "r²SCAN", "starting_structure": "a calculated one from the Open Quantum Materials Database"}, "ground_state": {"method": "r²SCAN", "program": "our DFT code", "energy_above_hull_meV_per_atom": 10, "magnetic_order": "none"}, "notes_on_the_results": {"notes": ["Aligned by the mean electrostatic potential, HSE06's valence-band top lies 0.66 eV below r²SCAN's, and its conduction-band bottom 0.15 eV above r²SCAN's, whose gap is 1.25 eV with the supercell's settings. Unless it is said below, a deep level stays put while those edges move, so its depth changes by that edge's shift.", "At a charge of −1 the hole has a wide orbital made of the band's own states, so that hole's energy is counted from the valence-band top, and moves with it from r²SCAN to HSE06.", "At a charge of −3, with one unpaired electron, its 2 nearest S (at first 2.16 Å away) move about 0.05 Å outwards, and its 2 nearest Se (at first 2.30 Å away) move about 0.05 Å inwards. At a charge of −2, its 2 nearest S (at first 2.16 Å away) move by under 0.05 Å on average, and its 2 nearest Se (at first 2.30 Å away) move about 0.1 Å inwards. At a charge of −1, with three unpaired electrons, its 2 nearest S (at first 2.16 Å away) move about 0.05 Å outwards, and its 2 nearest Se (at first 2.30 Å away) move about 0.05 Å inwards. At a charge of +1, with one unpaired electron and 66% of the atoms' spin on two Se and two S, one Se atom nearby moves 2.3 Å, into the empty site, and then has 2 S at 2.37 to 2.46 Å and 1 Se at 2.54 Å. At a charge of +2, one Se atom nearby moves 2.2 Å, into the empty site, and then has 2 S at 2.31 Å and 1 Se at 2.50 Å.", "These energies put the crystal 10 meV per atom above its competing phases of other formulas, which is within the functional's error, so it is taken as level with them, which narrows the chemical potentials' range or fixes them.", "This method gives each carrier all of its band edge's move from r²SCAN to HSE06, or none of it, though a carrier may really take a part. Carriers that several atoms near the defect share are given none, which may leave the calculated state too low at a charge of +2, +1, 0, −1, −2 and −3. Carriers in a wide orbital are given all of it, which raises the calculated state by 1.3 eV at a charge of 0, and may be too much. So the energy at a charge of +2, 0, −1, −2 or −3 turns on that, and isn't settled. That leaves the list of stable charges, the formation energy in mid-gap and the levels (+2/+1), (+1/−1), (−1/−2) and (−2/−3) unsettled.", "The closed shell at a charge of −4 didn't come out stable, but may be, since in r²SCAN the size correction and the valence-band top's move to HSE06's come to over two thirds of its level's height.", "The size correction reaches 4.2 eV, so the energy at a charge of −3 and −4 is less sure. Each charge's spin was chosen at a k-point that splits degenerate levels, and in PBEsol unless another came close there, so a higher one may be the true one. At a charge of +1 and +2 it has in effect become Se on Si's site beside a vacancy of Se. No barrier to that change was calculated, so a plain vacancy may persist, with other levels. Only the nearest neighbours are listed, so longer bonds may be left out.", "Separate calculations, on this crystal or similar ones, suggest that, at a charge of 0, −1, −2, −3 or −4, the vacancy may have a lower structure than this search found, in which an atom of another element has left its own site for the empty one. So the values that this is estimated to change most aren't given, and others may be off by some tenths of an eV. The other values and notes are for the structures that were found, which may persist behind a barrier that wasn't calculated."], "on_the_method": {"known_error": "This sort of defect wasn't checked systematically, but donors' levels deeper than 0.1 eV were 0.4 eV from measured ones on average, and anion vacancies' 0.6 eV; formation energies were 0.5 eV off for Schottky and Frenkel pairs, nearly all in halides, and a like calculation of neutral oxygen vacancies was 0.8 eV off."}}, "run_times": {"this_property": ["Our DFT code, r²SCAN single point (8 atoms, 60 k-points): 18 s on 4 vCPUs (AMD EPYC 7R13).", "Our DFT code, HSE06 single point with band energies (8 atoms, 5×5×5 k-mesh, bands at 2 k-points): 68 s on 16 vCPUs (AMD EPYC).", "Our DFT code, r²SCAN single point with band energies (8 atoms, 128 k-points, bands at 4 k-points): 18 s on 4 vCPUs (Intel Xeon 6975P-C).", "Our DFT code, r²SCAN DFPT Γ-point phonons, permittivity and Born charges with their ground state (8 atoms, 128 k-points, further k-points of its own for the field's response): 6 s on one H100 GPU.", "pydefect, finite-size charge corrections, 41 runs: 1 to 3 s each on 4 vCPUs, summing to 81 s.", "Its runs, timed or not, include those on the perfect crystal, and any on an element, but not those behind its hull of competing phases."]}}